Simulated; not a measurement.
{"formula": "Ti3Zn5", "space_group": "Cmmm", "property": "relaxed structure and formation energy", "method": {"name": "r²SCAN", "program": "dft", "known_error": "On alloys and other crystals with few anions or none in our tests, it missed measured formation enthalpies by 0.05 eV per atom and volumes by 1.5% on average. Its competing phases and elements may have used any of our builds. Put on one zero, their energies agreed within 0.13 meV per atom in nine of ten, but about one magnetic run in fifty ended in another state."}, "notes": ["A learned potential took the relaxation's first steps, and DFT finished it. No distortion of lower symmetry was looked for, except any that an order of spins or orbitals brings, so the crystal may be unstable against one.", "The hull is built from a list of measured and predicted phases of these elements, in the same method. Most of those were relaxed by a learned potential and then loosely by DFT, which in a few left the potential's cell as it was.", "In our tests the cohesive energies of 22 transition metals missed by 0.4 eV per atom on average, and a compound carries its elements' errors in proportion.", "The states at the Fermi level are averaged over about 0.1 eV.", "A label such as Ti1 counts that element's sites, in the structure's order.", "The formation energy is relative to ω-Ti (lower in r²SCAN than its usual form) and hcp Zn.", "r²SCAN can give a metal moments that are too large, or that the real one lacks, and can choose the wrong order."], "structure": {"cell": {"a": 7.886, "b": 7.815, "c": 3.917}, "sites": [["Ti", "2a", 0, 0, 0], ["Ti", "4j", 0, 0.2503, 0.5], ["Zn", "2b", 0.5, 0, 0], ["Zn", "4e", 0.25, 0.25, 0], ["Zn", "4h", 0.2486, 0, 0.5]], "relaxed_in": "r²SCAN", "before_relaxation": {"source": "a calculated one from the Alexandria database", "space_group": "Cmmm", "cell": {"a": 7.871, "b": 7.948, "c": 3.935}, "sites": [["Ti", "2a", 0, 0, 0], ["Ti", "4j", 0, 0.248, 0.5], ["Zn", "2b", 0.5, 0, 0], ["Zn", "4e", 0.25, 0.25, 0], ["Zn", "4h", 0.2497, 0, 0.5]]}}, "values": {"formation_energy_eV_per_atom": -0.201, "energy_above_hull_meV_per_atom": 83, "cohesive_energy_eV_per_atom": 2.88, "band_gap_eV": 0.0, "states_at_fermi_level_per_eV_per_atom": 0.55, "unenhanced_sommerfeld_coefficient_mJ_per_K2_per_mol_of_atoms": 1.29, "density_g_per_cm3": 6.47, "volume_Å3_per_atom": 15.09, "magnetic_order": "antiferromagnetic", "kind_of_order_is_decided_in_this_method": true, "net_moment_μB_per_formula_unit": 0.0, "dimensions_of_bonding": 3, "is_polar": false, "nearest_neighbours_Å": {"Ti–Zn": 2.76, "Ti–Ti": 2.77, "Zn–Zn": 2.77}, "neighbours": {"Ti1": "4 Ti at 2.77 Å and 8 Zn (4 at 2.77 and 4 at 2.78 Å) [cuboctahedron]", "Ti2": "10 Zn (2 at 2.76, 2 at 2.77 and 6 at 2.78 Å) and 2 Ti at 2.77 Å [cuboctahedron]", "Zn1": "4 Ti at 2.76 Å and 8 Zn (4 at 2.78 and 4 at 2.79 Å) [cuboctahedron]", "Zn2": "6 Zn (4 at 2.77 and 2 at 2.78 Å) and 6 Ti at 2.78 Å [cuboctahedron]", "Zn3": "6 Zn (4 at 2.77 and 2 at 2.79 Å) and 6 Ti (4 at 2.77 and 2 at 2.78 Å) [cuboctahedron]"}, "lowest_mixture_of_other_formulas": [{"formula": "TiZn2", "space_group": "P6_3/mmc", "share_of_atoms": 0.75, "formation_energy_eV_per_atom": -0.29, "structure_is_from": "the Materials Project"}, {"formula": "TiZn", "space_group": "P4/mmm", "share_of_atoms": 0.25, "formation_energy_eV_per_atom": -0.263, "structure_is_by_analogy": true}], "energy_above_that_mixture_meV_per_atom": 83}, "notes_on_the_results": {"notes": ["Another structure of this formula, one from Alexandria in space group I4/mmm, lies 3 meV per atom below the crystal, which counts as a tie, and has nearly the same volume."]}, "run_times": {"relaxation_and_ground_state": ["The learned potential PET-MAD, first guess at the structure, which DFT may not use (8 atoms): 14 s on 4 vCPUs (AMD EPYC).", "r²SCAN single point, 8 runs (8 atoms): from 5 s (300 k-points, light settings) to 2.6 min (300 k-points, spin-polarised, light settings) on 4 vCPUs, summing to 5.1 min.", "r²SCAN single point, 14 runs (spin-polarised): from 7 s (16 atoms, 160 k-points, light settings) to 31 s (8 atoms, 896 k-points) on 16 vCPUs, summing to 3.8 min.", "r²SCAN relaxation, 2 runs (spin-polarised): 11 s (8 atoms, 300 k-points, 7 steps) and 36 s (16 atoms, 168 k-points, 5 steps) on 16 vCPUs.", "r²SCAN single point with band energies (16 atoms, 448 k-points, bands at 257 k-points, spin-polarised): 49 s on 16 vCPUs (AMD EPYC).", "Together these used 1.8 vCPU-hours."]}}